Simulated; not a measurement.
{"material": "amorphous Ga₀.₉Ta₀.₁O₁.₆ on GaN", "family": "amorphous insulators on GaN and silicon carbide", "design": {"channel": "GaN", "host": "Ga", "guest": "Ta", "share": 0.1, "nitrogen": 0}, "what": "one periodic stack of amorphous Ga₀.₉Ta₀.₁O₁.₆ and GaN(0001), with two interfaces", "formula": "Ga163Ta5H18N120O86", "method": "Quenched from the melt with the learned potential PET-MAD, and partly relaxed in r²SCAN with the channel's inner planes held. The barriers use this stack's line-up, HSE06 edges for the channel, and dielectric-dependent PBE0 edges for the vibrating glass. The channel is two mirrored halves, whose backs are capped with hydrogen and face each other across a gap.", "check_against_measurements": {"summary": "Barriers for holes were compared with 18 photoemission values from three groups, mostly of simple oxides on GaN. A change of insulator within one group's values was 0.63 eV off, against 1.03 eV for predicting no change, but among the metal oxides alone it was hardly better than predicting no change. Barriers for electrons failed the same check (1.6 eV off, no better than no change), and oxynitrides, the interface's own dipole and the other properties are unchecked.", "properties": {"barrier for holes": {"bar": "missed, with an error in a change of 0.63 eV, where 0.5 was allowed and predicting no change gives 1.03", "least_change_taken_as_resolved": "0.65 eV"}}, "failed": {"barrier for electrons": "an error in a change of 1.63 eV, against a bar of 0.50 and 1.60 for predicting no change"}}, "known_limit": "Against 12 measured cases on GaN and SiC, ten of this method's conduction edges were within about 0.8 eV, as often high as low. MgO's was about 3 eV too low, and that of an oxide of Al and Ti 1.5 eV too high. So a change in the barrier for electrons between insulators was no better than predicting none.", "caveats": ["By our own rule, a cell is partly crystallised if its cations' strongest Bragg peak is over half a perfect crystal's. Glassy ones have 0.15 to 0.4 of it, and some lie between.", "The hybrid's gaps of these glasses can miss those of real films by about 2 eV either way. Silica's is 9.9 eV against a measured 8.9 (Afanas'ev and Stesmans, 2000), and MgO's barriers on GaN are 2.3 eV for holes and 0.1 for electrons, against a measured 1.2 and 2.8 (Supardan and colleagues, 2019)."], "against_photoemission": "This very pair wasn't compared. In the check's Ga₂O₃ on GaN, the insulator's conduction edge over the channel's valence edge is 0.38 eV below one group's measured value, and the barrier for holes is within 0.1 eV of one group's measured value. This design may miss by another amount.", "quench_ps": 14.1, "partly_crystallised": false, "strongest_bragg_peak_of_the_cations": 0.215, "barriers_ev": {"electrons": 0.575, "holes": 1.268}, "r2scan_gap_at_one_k_point_ev": 2.342, "largest_force_left_ev_angstrom": 0.132, "structure_from_learned_potential": {"lattice_angstrom": [[9.567, 5.524, 0.0], [-9.567, 5.524, 0.0], [0.0, 0.0, 47.803]], "sites_fractional": [["Ga", 0.0059, 0.5025, 0.5889], ["Ga", 0.1632, 0.8357, 0.5864], ["Ga", 0.9979, 0.9996, 0.5843], ["Ga", 0.1654, 0.3323, 0.589], ["Ga", 0.3369, 0.671, 0.5865], ["Ga", 0.334, 0.1687, 0.586], ["Ga", 0.4991, 0.5048, 0.5869], ["Ga", 0.667, 0.8349, 0.5844], ["Ga", 0.4976, 0.0016, 0.5869], ["Ga", 0.6714, 0.3406, 0.5878], ["Ga", 0.8333, 0.6674, 0.5863], ["Ga", 0.8341, 0.1728, 0.5848], ["N", 0.1678, 0.6701, 0.5746], ["N", 0.3308, 0.0004, 0.573], ["N", 0.1661, 0.1676, 0.5732], ["N", 0.3302, 0.4996, 0.5739], ["N", 0.5003, 0.8373, 0.5727], ["N", 0.5021, 0.3371, 0.5745], ["N", 0.6677, 0.6679, 0.5724], ["N", 0.8338, 0.0047, 0.5725], ["N", 0.6641, 0.1702, 0.5738], ["N", 0.8405, 0.5037, 0.5736], ["N", 0.9978, 0.8336, 0.5726], ["N", 0.0036, 0.3376, 0.5735], ["Ga", 0.1663, 0.6665, 0.5332], ["Ga", 0.333, 0.9999, 0.5325], ["Ga", 0.1669, 0.1676, 0.5326], ["Ga", 0.3326, 0.4994, 0.5331], ["Ga", 0.4996, 0.8339, 0.5323], ["Ga", 0.5009, 0.3342, 0.5331], ["Ga", 0.6669, 0.6664, 0.5322], ["Ga", 0.8333, 0.0007, 0.5319], ["Ga", 0.6658, 0.1672, 0.5328], ["Ga", 0.8349, 0.5003, 0.533], ["Ga", 0.9996, 0.8328, 0.5321], ["Ga", 0.0015, 0.3347, 0.5329], ["N", 0.0, 0.5, 0.5192], ["N", 0.1667, 0.8333, 0.5192], ["N", 0.0, 0.0, 0.5192], ["N", 0.1667, 0.3333, 0.5192], ["N", 0.3333, 0.6667, 0.5192], ["N", 0.3333, 0.1667, 0.5192], ["N", 0.5, 0.5, 0.5192], ["N", 0.6667, 0.8333, 0.5192], ["N", 0.5, 0.0, 0.5192], ["N", 0.6667, 0.3333, 0.5192], ["N", 0.8333, 0.6667, 0.5192], ["N", 0.8333, 0.1667, 0.5192], ["Ga", 0.0, 0.5, 0.4783], ["Ga", 0.1667, 0.8333, 0.4783], ["Ga", 0.0, 0.0, 0.4783], ["Ga", 0.1667, 0.3333, 0.4783], ["Ga", 0.3333, 0.6667, 0.4783], ["Ga", 0.3333, 0.1667, 0.4783], ["Ga", 0.5, 0.5, 0.4783], ["Ga", 0.6667, 0.8333, 0.4783], ["Ga", 0.5, 0.0, 0.4783], ["Ga", 0.6667, 0.3333, 0.4783], ["Ga", 0.8333, 0.6667, 0.4783], ["Ga", 0.8333, 0.1667, 0.4783], ["N", 0.1667, 0.6667, 0.4649], ["N", 0.3333, 1.0, 0.4649], ["N", 0.1667, 0.1667, 0.4649], ["N", 0.3333, 0.5, 0.4649], ["N", 0.5, 0.8333, 0.4649], ["N", 0.5, 0.3333, 0.4649], ["N", 0.6667, 0.6667, 0.4649], ["N", 0.8333, 1.0, 0.4649], ["N", 0.6667, 0.1667, 0.4649], ["N", 0.8333, 0.5, 0.4649], ["N", 0.0, 0.8333, 0.4649], ["N", 1.0, 0.3333, 0.4649], ["Ga", 0.1667, 0.6667, 0.4239], ["Ga", 0.3333, 1.0, 0.4239], ["Ga", 0.1667, 0.1667, 0.4239], ["Ga", 0.3333, 0.5, 0.4239], ["Ga", 0.5, 0.8333, 0.4239], ["Ga", 0.5, 0.3333, 0.4239], ["Ga", 0.6667, 0.6667, 0.4239], ["Ga", 0.8333, 1.0, 0.4239], ["Ga", 0.6667, 0.1667, 0.4239], ["Ga", 0.8333, 0.5, 0.4239], ["Ga", 0.0, 0.8333, 0.4239], ["Ga", 1.0, 0.3333, 0.4239], ["N", 0.0, 0.5, 0.4106], ["N", 0.1667, 0.8333, 0.4106], ["N", 0.0, 0.0, 0.4106], ["N", 0.1667, 0.3333, 0.4106], ["N", 0.3333, 0.6667, 0.4106], ["N", 0.3333, 0.1667, 0.4106], ["N", 0.5, 0.5, 0.4106], ["N", 0.6667, 0.8333, 0.4106], ["N", 0.5, 0.0, 0.4106], ["N", 0.6667, 0.3333, 0.4106], ["N", 0.8333, 0.6667, 0.4106], ["N", 0.8333, 0.1667, 0.4106], ["Ga", 0.0, 0.5, 0.3696], ["Ga", 0.1667, 0.8333, 0.3696], ["Ga", 0.0, 0.0, 0.3696], ["Ga", 0.1667, 0.3333, 0.3696], ["Ga", 0.3333, 0.6667, 0.3696], ["Ga", 0.3333, 0.1667, 0.3696], ["Ga", 0.5, 0.5, 0.3696], ["Ga", 0.6667, 0.8333, 0.3696], ["Ga", 0.5, 0.0, 0.3696], ["Ga", 0.6667, 0.3333, 0.3696], ["Ga", 0.8333, 0.6667, 0.3696], ["Ga", 0.8333, 0.1667, 0.3696], ["N", 0.1667, 0.6667, 0.3562], ["N", 0.3333, 1.0, 0.3562], ["N", 0.1667, 0.1667, 0.3562], ["N", 0.3333, 0.5, 0.3562], ["N", 0.5, 0.8333, 0.3562], ["N", 0.5, 0.3333, 0.3562], ["N", 0.6667, 0.6667, 0.3562], ["N", 0.8333, 1.0, 0.3562], ["N", 0.6667, 0.1667, 0.3562], ["N", 0.8333, 0.5, 0.3562], ["N", 0.0, 0.8333, 0.3562], ["N", 1.0, 0.3333, 0.3562], ["H", 0.3333, 1.0, 0.3349], ["H", 0.1667, 0.1667, 0.3349], ["H", 0.3333, 0.5, 0.3349], ["H", 0.5, 0.8333, 0.3349], ["H", 0.6667, 0.6667, 0.3349], ["H", 0.6667, 0.1667, 0.3349], ["H", 0.8333, 0.5, 0.3349], ["H", 0.0, 0.8333, 0.3349], ["H", 1.0, 0.3333, 0.3349], ["Ga", 0.0075, 0.4996, 0.9986], ["Ga", 0.1672, 0.8295, 0.0004], ["Ga", 0.0086, 0.9956, 0.9974], ["Ga", 0.172, 0.3293, 0.0002], ["Ga", 0.3412, 0.6626, 0.0037], ["Ga", 0.3365, 0.1669, 0.0012], ["Ga", 0.4982, 0.4952, 0.0008], ["Ga", 0.6667, 0.8314, 0.9981], ["Ga", 0.5012, 0.0, 0.9984], ["Ga", 0.6703, 0.3404, 0.0021], ["Ga", 0.8333, 0.6676, 1.0], ["Ga", 0.8358, 0.166, 0.0004], ["N", 0.1704, 0.6636, 0.0135], ["N", 0.3352, 0.9977, 0.0131], ["N", 0.1676, 0.1631, 0.014], ["N", 0.3341, 0.4929, 0.0152], ["N", 0.5036, 0.8375, 0.0137], ["N", 0.5021, 0.3324, 0.0149], ["N", 0.6645, 0.6646, 0.0136], ["N", 0.8386, 0.9987, 0.0113], ["N", 0.668, 0.1677, 0.0127], ["N", 0.8427, 0.5031, 0.0129], ["N", 0.0006, 0.8273, 0.0139], ["N", 0.0045, 0.3329, 0.0127], ["Ga", 0.1664, 0.6662, 0.0543], ["Ga", 0.3339, 0.9996, 0.054], ["Ga", 0.166, 0.1656, 0.0542], ["Ga", 0.3333, 0.4981, 0.0552], ["Ga", 0.5016, 0.8352, 0.0543], ["Ga", 0.4999, 0.3333, 0.055], ["Ga", 0.6662, 0.6667, 0.054], ["Ga", 0.8346, 0.9993, 0.053], ["Ga", 0.6665, 0.1662, 0.0539], ["Ga", 0.8356, 0.5014, 0.054], ["Ga", 0.9999, 0.8328, 0.0542], ["Ga", 0.001, 0.3338, 0.0539], ["N", 0.0, 0.5, 0.0677], ["N", 0.1667, 0.8333, 0.0677], ["N", 0.0, 0.0, 0.0677], ["N", 0.1667, 0.3333, 0.0677], ["N", 0.3333, 0.6667, 0.0677], ["N", 0.3333, 0.1667, 0.0677], ["N", 0.5, 0.5, 0.0677], ["N", 0.6667, 0.8333, 0.0677], ["N", 0.5, 0.0, 0.0677], ["N", 0.6667, 0.3333, 0.0677], ["N", 0.8333, 0.6667, 0.0677], ["N", 0.8333, 0.1667, 0.0677], ["Ga", 0.0, 0.5, 0.1087], ["Ga", 0.1667, 0.8333, 0.1087], ["Ga", 0.0, 0.0, 0.1087], ["Ga", 0.1667, 0.3333, 0.1087], ["Ga", 0.3333, 0.6667, 0.1087], ["Ga", 0.3333, 0.1667, 0.1087], ["Ga", 0.5, 0.5, 0.1087], ["Ga", 0.6667, 0.8333, 0.1087], ["Ga", 0.5, 0.0, 0.1087], ["Ga", 0.6667, 0.3333, 0.1087], ["Ga", 0.8333, 0.6667, 0.1087], ["Ga", 0.8333, 0.1667, 0.1087], ["N", 0.1667, 0.6667, 0.1221], ["N", 0.3333, 1.0, 0.1221], ["N", 0.1667, 0.1667, 0.1221], ["N", 0.3333, 0.5, 0.1221], ["N", 0.5, 0.8333, 0.1221], ["N", 0.5, 0.3333, 0.1221], ["N", 0.6667, 0.6667, 0.1221], ["N", 0.8333, 1.0, 0.1221], ["N", 0.6667, 0.1667, 0.1221], ["N", 0.8333, 0.5, 0.1221], ["N", 0.0, 0.8333, 0.1221], ["N", 1.0, 0.3333, 0.1221], ["Ga", 0.1667, 0.6667, 0.163], ["Ga", 0.3333, 1.0, 0.163], ["Ga", 0.1667, 0.1667, 0.163], ["Ga", 0.3333, 0.5, 0.163], ["Ga", 0.5, 0.8333, 0.163], ["Ga", 0.5, 0.3333, 0.163], ["Ga", 0.6667, 0.6667, 0.163], ["Ga", 0.8333, 1.0, 0.163], ["Ga", 0.6667, 0.1667, 0.163], ["Ga", 0.8333, 0.5, 0.163], ["Ga", 0.0, 0.8333, 0.163], ["Ga", 1.0, 0.3333, 0.163], ["N", 0.0, 0.5, 0.1764], ["N", 0.1667, 0.8333, 0.1764], ["N", 0.0, 0.0, 0.1764], ["N", 0.1667, 0.3333, 0.1764], ["N", 0.3333, 0.6667, 0.1764], ["N", 0.3333, 0.1667, 0.1764], ["N", 0.5, 0.5, 0.1764], ["N", 0.6667, 0.8333, 0.1764], ["N", 0.5, 0.0, 0.1764], ["N", 0.6667, 0.3333, 0.1764], ["N", 0.8333, 0.6667, 0.1764], ["N", 0.8333, 0.1667, 0.1764], ["Ga", 0.0, 0.5, 0.2173], ["Ga", 0.1667, 0.8333, 0.2173], ["Ga", 0.0, 0.0, 0.2173], ["Ga", 0.1667, 0.3333, 0.2173], ["Ga", 0.3333, 0.6667, 0.2173], ["Ga", 0.3333, 0.1667, 0.2173], ["Ga", 0.5, 0.5, 0.2173], ["Ga", 0.6667, 0.8333, 0.2173], ["Ga", 0.5, 0.0, 0.2173], ["Ga", 0.6667, 0.3333, 0.2173], ["Ga", 0.8333, 0.6667, 0.2173], ["Ga", 0.8333, 0.1667, 0.2173], ["N", 0.1667, 0.6667, 0.2307], ["N", 0.3333, 1.0, 0.2307], ["N", 0.1667, 0.1667, 0.2307], ["N", 0.3333, 0.5, 0.2307], ["N", 0.5, 0.8333, 0.2307], ["N", 0.5, 0.3333, 0.2307], ["N", 0.6667, 0.6667, 0.2307], ["N", 0.8333, 1.0, 0.2307], ["N", 0.6667, 0.1667, 0.2307], ["N", 0.8333, 0.5, 0.2307], ["N", 0.0, 0.8333, 0.2307], ["N", 1.0, 0.3333, 0.2307], ["H", 0.3333, 1.0, 0.252], ["H", 0.1667, 0.1667, 0.252], ["H", 0.3333, 0.5, 0.252], ["H", 0.5, 0.8333, 0.252], ["H", 0.6667, 0.6667, 0.252], ["H", 0.6667, 0.1667, 0.252], ["H", 0.8333, 0.5, 0.252], ["H", 0.0, 0.8333, 0.252], ["H", 1.0, 0.3333, 0.252], ["Ga", 0.0968, 0.4921, 0.7369], ["Ga", 0.0925, 0.6165, 0.7977], ["Ga", 0.2703, 0.4802, 0.8348], ["O", 0.1846, 0.1718, 0.8637], ["O", 0.3717, 0.9727, 0.6756], ["O", 0.8815, 0.0509, 0.673], ["O", 0.8205, 0.0497, 0.7641], ["O", 0.8962, 0.2491, 0.8116], ["O", 0.9798, 0.3011, 0.7321], ["O", 0.1076, 0.3719, 0.8577], ["O", 0.6467, 0.8277, 0.9609], ["O", 0.5198, 0.5376, 0.6246], ["O", 0.2089, 0.9537, 0.8587], ["Ga", 0.1906, 0.2791, 0.7394], ["Ga", 0.4775, 0.385, 0.7047], ["Ga", 0.2848, 0.0931, 0.8886], ["Ga", 0.4614, 0.9503, 0.9218], ["O", 0.8998, 0.906, 0.8565], ["O", 0.206, 0.924, 0.721], ["O", 0.8301, 0.1356, 0.8629], ["Ga", 0.7856, 0.9672, 0.8479], ["O", 0.8633, 0.4347, 0.6792], ["Ga", 0.1819, 0.0562, 0.7049], ["O", 0.5606, 0.4532, 0.8676], ["Ga", 0.2199, 0.6776, 0.9488], ["O", 0.476, 0.4595, 0.9622], ["O", 0.2903, 0.2577, 0.7062], ["O", 0.0866, 0.6375, 0.7231], ["Ga", 0.0286, 0.8375, 0.7871], ["O", 0.3474, 0.2939, 0.7629], ["O", 0.567, 0.6188, 0.9172], ["O", 0.3335, 0.166, 0.9632], ["O", 0.3549, 0.1227, 0.8065], ["O", 0.7124, 0.3858, 0.6255], ["Ga", 0.6762, 0.2108, 0.9491], ["Ga", 0.5386, 0.0089, 0.6594], ["Ga", 0.6656, 0.5303, 0.6433], ["O", 0.1556, 0.3064, 0.6273], ["O", 0.275, 0.6283, 0.8126], ["O", 0.3663, 0.7546, 0.922], ["O", 0.3239, 0.3705, 0.8141], ["Ga", 0.3813, 0.0478, 0.8399], ["O", 0.7842, 0.6401, 0.9627], ["O", 0.3164, 0.9868, 0.9162], ["O", 0.1942, 0.8214, 0.9618], ["O", 0.8313, 0.1757, 0.6236], ["Ga", 0.8021, 0.6044, 0.7612], ["O", 0.5038, 0.329, 0.9184], ["O", 0.6708, 0.8529, 0.6225], ["O", 0.3486, 0.5882, 0.6718], ["O", 0.5798, 0.8749, 0.6696], ["Ga", 0.8918, 0.958, 0.7446], ["Ga", 0.2522, 0.8118, 0.7016], ["O", 0.6562, 0.0568, 0.7168], ["O", 0.0971, 0.2398, 0.7752], ["O", 0.4302, 0.9342, 0.8209], ["O", 0.9794, 0.9898, 0.6245], ["O", 0.9292, 0.6404, 0.7898], ["O", 0.0251, 0.4832, 0.6284], ["O", 0.661, 0.6746, 0.6661], ["O", 0.7671, 0.3462, 0.8605], ["O", 0.0641, 0.0813, 0.7294], ["Ga", 0.5924, 0.2696, 0.7579], ["O", 0.5841, 0.3988, 0.673], ["O", 0.8034, 0.5904, 0.7225], ["O", 0.413, 0.6028, 0.8567], ["O", 0.5739, 0.2978, 0.7206], ["O", 0.0513, 0.4712, 0.7742], ["Ta", 0.4738, 0.7667, 0.8067], ["Ga", 0.1994, 0.9989, 0.9452], ["Ga", 0.3632, 0.9732, 0.7875], ["Ta", 0.6283, 0.3507, 0.8851], ["O", 0.7011, 0.2385, 0.9116], ["O", 0.1448, 0.6896, 0.6721], ["Ga", 0.7299, 0.975, 0.6953], ["O", 0.6395, 0.8701, 0.8269], ["Ga", 0.8394, 0.3378, 0.6431], ["O", 0.3439, 0.6331, 0.966], ["O", 0.838, 0.6742, 0.6251], ["O", 0.3909, 0.7828, 0.7187], ["Ga", 0.7354, 0.6899, 0.7011], ["O", 0.8406, 0.2137, 0.962], ["O", 0.9777, 0.244, 0.9103], ["O", 0.0776, 0.0058, 0.8062], ["O", 0.9241, 0.749, 0.6805], ["O", 0.3528, 0.6835, 0.6248], ["O", 0.0528, 0.5056, 0.9579], ["Ga", 0.1532, 0.1547, 0.6403], ["O", 0.1859, 0.816, 0.7867], ["O", 0.6839, 0.1872, 0.6658], ["Ga", 0.5197, 0.698, 0.6472], ["Ga", 0.7781, 0.131, 0.8998], ["O", 0.755, 0.2749, 0.7666], ["Ga", 0.8205, 0.0106, 0.6379], ["Ga", 0.2975, 0.9972, 0.6428], ["O", 0.5129, 0.634, 0.7911], ["Ga", 0.0192, 0.3248, 0.946], ["O", 0.467, 0.0729, 0.7574], ["Ga", 0.4999, 0.7135, 0.9401], ["Ga", 0.9812, 0.8257, 0.6453], ["Ga", 0.9631, 0.6142, 0.6946], ["Ga", 0.1355, 0.2658, 0.8891], ["O", 0.5315, 0.5662, 0.7161], ["O", 0.6729, 0.3623, 0.9632], ["O", 0.0366, 0.9593, 0.9621], ["O", 0.1651, 0.3104, 0.961], ["O", 0.5284, 0.0365, 0.959], ["Ga", 0.0783, 0.0002, 0.8457], ["O", 0.1476, 0.0259, 0.6662], ["O", 0.4647, 0.1638, 0.8706], ["Ta", 0.6501, 0.5121, 0.9389], ["O", 0.6212, 0.9654, 0.9065], ["Ta", 0.9075, 0.2435, 0.7692], ["Ta", 0.9265, 0.3468, 0.8439], ["Ga", 0.224, 0.1955, 0.7947], ["Ga", 0.2029, 0.5935, 0.6495], ["Ga", 0.3931, 0.6149, 0.7095], ["O", 0.4616, 0.0049, 0.6245], ["O", 0.7573, 0.5096, 0.9084], ["O", 0.0119, 0.526, 0.8312], ["Ga", 0.3237, 0.3032, 0.9393], ["O", 0.1966, 0.1375, 0.9168], ["O", 0.6262, 0.4487, 0.7732], ["Ga", 0.6785, 0.3132, 0.6898], ["O", 0.7575, 0.8524, 0.7178], ["O", 0.2982, 0.4043, 0.9066], ["O", 0.2543, 0.4763, 0.7315], ["O", 0.3111, 0.1542, 0.6246], ["O", 0.4784, 0.8527, 0.7733], ["Ga", 0.5162, 0.9479, 0.7394], ["Ga", 0.4593, 0.5261, 0.885], ["O", 0.1421, 0.8497, 0.6253], ["O", 0.8856, 0.8102, 0.7634], ["Ga", 0.4626, 0.4527, 0.7845]]}, "structure_after_r2scan": {"lattice_angstrom": [[9.567, 5.524, 0.0], [-9.567, 5.524, 0.0], [0.0, 0.0, 47.803]], "sites_fractional": [["Ga", 0.004, 0.5003, 0.5893], ["Ga", 0.1614, 0.834, 0.5867], ["Ga", 0.9961, 0.9979, 0.5846], ["Ga", 0.1639, 0.3302, 0.5893], ["Ga", 0.3351, 0.6695, 0.5869], ["Ga", 0.3322, 0.1668, 0.5863], ["Ga", 0.4975, 0.5035, 0.587], ["Ga", 0.6651, 0.8332, 0.5848], ["Ga", 0.496, 0.0001, 0.5872], ["Ga", 0.6699, 0.3392, 0.588], ["Ga", 0.8316, 0.6658, 0.5865], ["Ga", 0.8326, 0.171, 0.5852], ["N", 0.166, 0.6684, 0.5749], ["N", 0.3293, 0.999, 0.5732], ["N", 0.1645, 0.1658, 0.5734], ["N", 0.3286, 0.4983, 0.5741], ["N", 0.4988, 0.8359, 0.573], ["N", 0.5005, 0.3356, 0.5747], ["N", 0.6664, 0.6668, 0.5726], ["N", 0.8323, 0.0031, 0.5727], ["N", 0.6629, 0.1689, 0.574], ["N", 0.8392, 0.5024, 0.5738], ["N", 0.9962, 0.8323, 0.5728], ["N", 0.0021, 0.3359, 0.5737], ["Ga", 0.166, 0.6663, 0.5333], ["Ga", 0.3328, 0.9997, 0.5326], ["Ga", 0.1667, 0.1675, 0.5327], ["Ga", 0.3323, 0.4992, 0.5332], ["Ga", 0.4994, 0.8338, 0.5325], ["Ga", 0.5006, 0.334, 0.5332], ["Ga", 0.6668, 0.6664, 0.5323], ["Ga", 0.8332, 0.0006, 0.5321], ["Ga", 0.6656, 0.1671, 0.5329], ["Ga", 0.8348, 0.5003, 0.5331], ["Ga", 0.9994, 0.8327, 0.5322], ["Ga", 0.0014, 0.3346, 0.533], ["N", 0.0, 0.5, 0.5192], ["N", 0.1667, 0.8333, 0.5192], ["N", 0.0, 0.0, 0.5192], ["N", 0.1667, 0.3333, 0.5192], ["N", 0.3333, 0.6667, 0.5192], ["N", 0.3333, 0.1667, 0.5192], ["N", 0.5, 0.5, 0.5192], ["N", 0.6667, 0.8333, 0.5192], ["N", 0.5, 0.0, 0.5192], ["N", 0.6667, 0.3333, 0.5192], ["N", 0.8333, 0.6667, 0.5192], ["N", 0.8333, 0.1667, 0.5192], ["Ga", 0.0, 0.5, 0.4783], ["Ga", 0.1667, 0.8333, 0.4783], ["Ga", 0.0, 0.0, 0.4783], ["Ga", 0.1667, 0.3333, 0.4783], ["Ga", 0.3333, 0.6667, 0.4783], ["Ga", 0.3333, 0.1667, 0.4783], ["Ga", 0.5, 0.5, 0.4783], ["Ga", 0.6667, 0.8333, 0.4783], ["Ga", 0.5, 0.0, 0.4783], ["Ga", 0.6667, 0.3333, 0.4783], ["Ga", 0.8333, 0.6667, 0.4783], ["Ga", 0.8333, 0.1667, 0.4783], ["N", 0.1667, 0.6667, 0.4649], ["N", 0.3333, 1.0, 0.4649], ["N", 0.1667, 0.1667, 0.4649], ["N", 0.3333, 0.5, 0.4649], ["N", 0.5, 0.8333, 0.4649], ["N", 0.5, 0.3333, 0.4649], ["N", 0.6667, 0.6667, 0.4649], ["N", 0.8333, 1.0, 0.4649], ["N", 0.6667, 0.1667, 0.4649], ["N", 0.8333, 0.5, 0.4649], ["N", 0.0, 0.8333, 0.4649], ["N", 1.0, 0.3333, 0.4649], ["Ga", 0.1667, 0.6667, 0.4239], ["Ga", 0.3333, 1.0, 0.4239], ["Ga", 0.1667, 0.1667, 0.4239], ["Ga", 0.3333, 0.5, 0.4239], ["Ga", 0.5, 0.8333, 0.4239], ["Ga", 0.5, 0.3333, 0.4239], ["Ga", 0.6667, 0.6667, 0.4239], ["Ga", 0.8333, 1.0, 0.4239], ["Ga", 0.6667, 0.1667, 0.4239], ["Ga", 0.8333, 0.5, 0.4239], ["Ga", 0.0, 0.8333, 0.4239], ["Ga", 1.0, 0.3333, 0.4239], ["N", 0.0, 0.5, 0.4106], ["N", 0.1667, 0.8333, 0.4106], ["N", 0.0, 0.0, 0.4106], ["N", 0.1667, 0.3333, 0.4106], ["N", 0.3333, 0.6667, 0.4106], ["N", 0.3333, 0.1667, 0.4106], ["N", 0.5, 0.5, 0.4106], ["N", 0.6667, 0.8333, 0.4106], ["N", 0.5, 0.0, 0.4106], ["N", 0.6667, 0.3333, 0.4106], ["N", 0.8333, 0.6667, 0.4106], ["N", 0.8333, 0.1667, 0.4106], ["Ga", 0.0, 0.5, 0.3696], ["Ga", 0.1667, 0.8333, 0.3696], ["Ga", 0.0, 0.0, 0.3696], ["Ga", 0.1667, 0.3333, 0.3696], ["Ga", 0.3333, 0.6667, 0.3696], ["Ga", 0.3333, 0.1667, 0.3696], ["Ga", 0.5, 0.5, 0.3696], ["Ga", 0.6667, 0.8333, 0.3696], ["Ga", 0.5, 0.0, 0.3696], ["Ga", 0.6667, 0.3333, 0.3696], ["Ga", 0.8333, 0.6667, 0.3696], ["Ga", 0.8333, 0.1667, 0.3696], ["N", 0.1667, 0.6667, 0.3562], ["N", 0.3333, 1.0, 0.3562], ["N", 0.1667, 0.1667, 0.3562], ["N", 0.3333, 0.5, 0.3562], ["N", 0.5, 0.8333, 0.3562], ["N", 0.5, 0.3333, 0.3562], ["N", 0.6667, 0.6667, 0.3562], ["N", 0.8333, 1.0, 0.3562], ["N", 0.6667, 0.1667, 0.3562], ["N", 0.8333, 0.5, 0.3562], ["N", 0.0, 0.8333, 0.3562], ["N", 1.0, 0.3333, 0.3562], ["H", 0.3333, 1.0, 0.3349], ["H", 0.1667, 0.1667, 0.3349], ["H", 0.3333, 0.5, 0.3349], ["H", 0.5, 0.8333, 0.3349], ["H", 0.6667, 0.6667, 0.3349], ["H", 0.6667, 0.1667, 0.3349], ["H", 0.8333, 0.5, 0.3349], ["H", 0.0, 0.8333, 0.3349], ["H", 1.0, 0.3333, 0.3349], ["Ga", 0.0063, 0.5005, 0.9987], ["Ga", 0.1663, 0.8301, 0.0006], ["Ga", 0.0065, 0.9964, 0.9974], ["Ga", 0.1705, 0.3299, 0.0001], ["Ga", 0.3399, 0.6638, 0.0036], ["Ga", 0.3351, 0.1679, 0.0012], ["Ga", 0.4971, 0.4964, 0.0006], ["Ga", 0.6651, 0.8323, 0.9979], ["Ga", 0.4999, 0.0011, 0.9986], ["Ga", 0.6689, 0.3415, 0.002], ["Ga", 0.8319, 0.6683, 0.9998], ["Ga", 0.8342, 0.167, 0.0004], ["N", 0.1693, 0.6642, 0.0135], ["N", 0.3341, 0.9989, 0.0131], ["N", 0.1663, 0.164, 0.014], ["N", 0.3332, 0.494, 0.015], ["N", 0.5025, 0.8383, 0.0136], ["N", 0.501, 0.3337, 0.0147], ["N", 0.6636, 0.6656, 0.0133], ["N", 0.8368, 0.9995, 0.0111], ["N", 0.6669, 0.169, 0.0127], ["N", 0.8415, 0.504, 0.0127], ["N", 0.9995, 0.8283, 0.0137], ["N", 0.0033, 0.3338, 0.0127], ["Ga", 0.1662, 0.6663, 0.0544], ["Ga", 0.3338, 0.9999, 0.054], ["Ga", 0.1659, 0.1659, 0.0542], ["Ga", 0.3333, 0.4982, 0.0551], ["Ga", 0.5015, 0.8352, 0.0542], ["Ga", 0.4996, 0.3335, 0.0549], ["Ga", 0.666, 0.6668, 0.0539], ["Ga", 0.8343, 0.9993, 0.053], ["Ga", 0.6662, 0.1664, 0.054], ["Ga", 0.8355, 0.5016, 0.054], ["Ga", 0.9997, 0.8329, 0.0541], ["Ga", 0.001, 0.3339, 0.054], ["N", 0.0, 0.5, 0.0677], ["N", 0.1667, 0.8333, 0.0677], ["N", 0.0, 0.0, 0.0677], ["N", 0.1667, 0.3333, 0.0677], ["N", 0.3333, 0.6667, 0.0677], ["N", 0.3333, 0.1667, 0.0677], ["N", 0.5, 0.5, 0.0677], ["N", 0.6667, 0.8333, 0.0677], ["N", 0.5, 0.0, 0.0677], ["N", 0.6667, 0.3333, 0.0677], ["N", 0.8333, 0.6667, 0.0677], ["N", 0.8333, 0.1667, 0.0677], ["Ga", 0.0, 0.5, 0.1087], ["Ga", 0.1667, 0.8333, 0.1087], ["Ga", 0.0, 0.0, 0.1087], ["Ga", 0.1667, 0.3333, 0.1087], ["Ga", 0.3333, 0.6667, 0.1087], ["Ga", 0.3333, 0.1667, 0.1087], ["Ga", 0.5, 0.5, 0.1087], ["Ga", 0.6667, 0.8333, 0.1087], ["Ga", 0.5, 0.0, 0.1087], ["Ga", 0.6667, 0.3333, 0.1087], ["Ga", 0.8333, 0.6667, 0.1087], ["Ga", 0.8333, 0.1667, 0.1087], ["N", 0.1667, 0.6667, 0.1221], ["N", 0.3333, 1.0, 0.1221], ["N", 0.1667, 0.1667, 0.1221], ["N", 0.3333, 0.5, 0.1221], ["N", 0.5, 0.8333, 0.1221], ["N", 0.5, 0.3333, 0.1221], ["N", 0.6667, 0.6667, 0.1221], ["N", 0.8333, 1.0, 0.1221], ["N", 0.6667, 0.1667, 0.1221], ["N", 0.8333, 0.5, 0.1221], ["N", 0.0, 0.8333, 0.1221], ["N", 1.0, 0.3333, 0.1221], ["Ga", 0.1667, 0.6667, 0.163], ["Ga", 0.3333, 1.0, 0.163], ["Ga", 0.1667, 0.1667, 0.163], ["Ga", 0.3333, 0.5, 0.163], ["Ga", 0.5, 0.8333, 0.163], ["Ga", 0.5, 0.3333, 0.163], ["Ga", 0.6667, 0.6667, 0.163], ["Ga", 0.8333, 1.0, 0.163], ["Ga", 0.6667, 0.1667, 0.163], ["Ga", 0.8333, 0.5, 0.163], ["Ga", 0.0, 0.8333, 0.163], ["Ga", 1.0, 0.3333, 0.163], ["N", 0.0, 0.5, 0.1764], ["N", 0.1667, 0.8333, 0.1764], ["N", 0.0, 0.0, 0.1764], ["N", 0.1667, 0.3333, 0.1764], ["N", 0.3333, 0.6667, 0.1764], ["N", 0.3333, 0.1667, 0.1764], ["N", 0.5, 0.5, 0.1764], ["N", 0.6667, 0.8333, 0.1764], ["N", 0.5, 0.0, 0.1764], ["N", 0.6667, 0.3333, 0.1764], ["N", 0.8333, 0.6667, 0.1764], ["N", 0.8333, 0.1667, 0.1764], ["Ga", 0.0, 0.5, 0.2173], ["Ga", 0.1667, 0.8333, 0.2173], ["Ga", 0.0, 0.0, 0.2173], ["Ga", 0.1667, 0.3333, 0.2173], ["Ga", 0.3333, 0.6667, 0.2173], ["Ga", 0.3333, 0.1667, 0.2173], ["Ga", 0.5, 0.5, 0.2173], ["Ga", 0.6667, 0.8333, 0.2173], ["Ga", 0.5, 0.0, 0.2173], ["Ga", 0.6667, 0.3333, 0.2173], ["Ga", 0.8333, 0.6667, 0.2173], ["Ga", 0.8333, 0.1667, 0.2173], ["N", 0.1667, 0.6667, 0.2307], ["N", 0.3333, 1.0, 0.2307], ["N", 0.1667, 0.1667, 0.2307], ["N", 0.3333, 0.5, 0.2307], ["N", 0.5, 0.8333, 0.2307], ["N", 0.5, 0.3333, 0.2307], ["N", 0.6667, 0.6667, 0.2307], ["N", 0.8333, 1.0, 0.2307], ["N", 0.6667, 0.1667, 0.2307], ["N", 0.8333, 0.5, 0.2307], ["N", 0.0, 0.8333, 0.2307], ["N", 1.0, 0.3333, 0.2307], ["H", 0.3333, 1.0, 0.252], ["H", 0.1667, 0.1667, 0.252], ["H", 0.3333, 0.5, 0.252], ["H", 0.5, 0.8333, 0.252], ["H", 0.6667, 0.6667, 0.252], ["H", 0.6667, 0.1667, 0.252], ["H", 0.8333, 0.5, 0.252], ["H", 0.0, 0.8333, 0.252], ["H", 1.0, 0.3333, 0.252], ["Ga", 0.0968, 0.4865, 0.738], ["Ga", 0.0863, 0.6074, 0.7983], ["Ga", 0.2615, 0.4699, 0.8347], ["O", 0.1728, 0.1619, 0.8639], ["O", 0.3665, 0.9654, 0.6759], ["O", 0.8744, 0.0458, 0.6736], ["O", 0.8134, 0.0414, 0.7649], ["O", 0.8819, 0.2411, 0.8117], ["O", 0.9929, 0.2911, 0.7331], ["O", 0.1, 0.3636, 0.8575], ["O", 0.6426, 0.8282, 0.9607], ["O", 0.5165, 0.5339, 0.6248], ["O", 0.2017, 0.9458, 0.8601], ["Ga", 0.176, 0.27, 0.7403], ["Ga", 0.4677, 0.3756, 0.7053], ["Ga", 0.2778, 0.0912, 0.8888], ["Ga", 0.4558, 0.9515, 0.9223], ["O", 0.8904, 0.8946, 0.8574], ["O", 0.2006, 0.9163, 0.7214], ["O", 0.8256, 0.1296, 0.8638], ["Ga", 0.7778, 0.9586, 0.8498], ["O", 0.8573, 0.4288, 0.6796], ["Ga", 0.1751, 0.049, 0.7059], ["O", 0.5544, 0.4516, 0.867], ["Ga", 0.2155, 0.6793, 0.9485], ["O", 0.4737, 0.463, 0.9618], ["O", 0.2797, 0.2501, 0.7068], ["O", 0.0802, 0.6276, 0.724], ["Ga", 0.0198, 0.8256, 0.7879], ["O", 0.3365, 0.2841, 0.7636], ["O", 0.563, 0.6205, 0.9167], ["O", 0.3296, 0.1685, 0.9631], ["O", 0.347, 0.1122, 0.8074], ["O", 0.7091, 0.382, 0.6258], ["Ga", 0.673, 0.2123, 0.9492], ["Ga", 0.534, 0.0028, 0.6599], ["Ga", 0.6613, 0.5264, 0.6438], ["O", 0.154, 0.3025, 0.6276], ["O", 0.2651, 0.6171, 0.8127], ["O", 0.361, 0.7561, 0.9216], ["O", 0.3179, 0.3601, 0.8151], ["Ga", 0.3731, 0.0382, 0.841], ["O", 0.7827, 0.6411, 0.9624], ["O", 0.3114, 0.9885, 0.9167], ["O", 0.1901, 0.8224, 0.962], ["O", 0.8284, 0.1721, 0.624], ["Ga", 0.7944, 0.5932, 0.7617], ["O", 0.5002, 0.3302, 0.9183], ["O", 0.6676, 0.8493, 0.6229], ["O", 0.3435, 0.5812, 0.6725], ["O", 0.5728, 0.867, 0.6701], ["Ga", 0.883, 0.9467, 0.7456], ["Ga", 0.25, 0.8067, 0.7021], ["O", 0.6506, 0.0459, 0.718], ["O", 0.0879, 0.2272, 0.7776], ["O", 0.4202, 0.9226, 0.8223], ["O", 0.9762, 0.987, 0.6249], ["O", 0.9216, 0.6283, 0.7903], ["O", 0.0214, 0.4787, 0.6289], ["O", 0.6572, 0.6699, 0.6665], ["O", 0.759, 0.3403, 0.8605], ["O", 0.0572, 0.0685, 0.7312], ["Ga", 0.5883, 0.2601, 0.7577], ["O", 0.5773, 0.3939, 0.6734], ["O", 0.7974, 0.5813, 0.723], ["O", 0.4072, 0.6008, 0.8554], ["O", 0.5627, 0.2863, 0.7207], ["O", 0.0452, 0.4612, 0.7749], ["Ta", 0.4663, 0.7533, 0.8087], ["Ga", 0.1951, 0.0011, 0.9456], ["Ga", 0.3569, 0.9628, 0.7887], ["Ta", 0.6215, 0.3494, 0.8848], ["O", 0.6977, 0.2403, 0.9117], ["O", 0.1414, 0.683, 0.6729], ["Ga", 0.7225, 0.9649, 0.6959], ["O", 0.6309, 0.8619, 0.8289], ["Ga", 0.8344, 0.3324, 0.6437], ["O", 0.3407, 0.637, 0.9658], ["O", 0.8336, 0.6714, 0.6253], ["O", 0.3866, 0.7757, 0.7196], ["Ga", 0.7289, 0.6802, 0.7017], ["O", 0.8379, 0.2158, 0.9621], ["O", 0.9736, 0.2448, 0.9106], ["O", 0.0699, 0.9926, 0.8072], ["O", 0.9193, 0.7408, 0.6809], ["O", 0.3494, 0.6782, 0.6253], ["O", 0.0498, 0.507, 0.9577], ["Ga", 0.1495, 0.1499, 0.6409], ["O", 0.1786, 0.8066, 0.7874], ["O", 0.6776, 0.1814, 0.6664], ["Ga", 0.5153, 0.6925, 0.6478], ["Ga", 0.7738, 0.1313, 0.9005], ["O", 0.7572, 0.273, 0.7638], ["Ga", 0.8171, 0.0066, 0.6384], ["Ga", 0.2931, 0.9911, 0.6432], ["O", 0.5074, 0.6224, 0.793], ["Ga", 0.0164, 0.3265, 0.946], ["O", 0.4677, 0.0635, 0.7593], ["Ga", 0.4956, 0.7147, 0.9398], ["Ga", 0.9775, 0.82, 0.6459], ["Ga", 0.9596, 0.6078, 0.6953], ["Ga", 0.1304, 0.2612, 0.8894], ["O", 0.5268, 0.5585, 0.7163], ["O", 0.6687, 0.3636, 0.963], ["O", 0.0321, 0.9637, 0.9617], ["O", 0.1638, 0.3144, 0.9609], ["O", 0.5249, 0.0381, 0.9591], ["Ga", 0.069, 0.9881, 0.8466], ["O", 0.1424, 0.0202, 0.6669], ["O", 0.4574, 0.1618, 0.8709], ["Ta", 0.648, 0.5141, 0.9386], ["O", 0.6152, 0.9664, 0.9067], ["Ta", 0.904, 0.2354, 0.77], ["Ta", 0.9175, 0.3386, 0.8443], ["Ga", 0.2172, 0.1847, 0.7957], ["Ga", 0.1995, 0.5874, 0.65], ["Ga", 0.3888, 0.6082, 0.7102], ["O", 0.4579, 0.9999, 0.6249], ["O", 0.7512, 0.5107, 0.9076], ["O", 0.0036, 0.5176, 0.8318], ["Ga", 0.3215, 0.3063, 0.9391], ["O", 0.1924, 0.141, 0.9168], ["O", 0.6185, 0.4364, 0.7736], ["Ga", 0.6714, 0.3085, 0.6899], ["O", 0.7516, 0.8432, 0.7183], ["O", 0.2948, 0.4049, 0.9057], ["O", 0.2563, 0.4744, 0.7336], ["O", 0.3051, 0.1471, 0.6248], ["O", 0.4731, 0.8391, 0.7749], ["Ga", 0.5143, 0.9365, 0.7413], ["Ga", 0.4561, 0.528, 0.8844], ["O", 0.1377, 0.8445, 0.6256], ["O", 0.8755, 0.7984, 0.7645], ["Ga", 0.4549, 0.4411, 0.7853]]}, "definitions": "The barrier for holes is the channel's valence edge less the insulator's, and that for electrons is the insulator's conduction edge less the channel's. By our own rule, the glass's valence edge passes over one filled level for every 20 anions, which in oxides usually puts it 0.2 to 0.7 eV under the highest, and with nitrogen can put it further. Its conduction edge passes over up to as many empty levels that are spread over fewer than ten atoms.", "run_times": ["r²SCAN and HSE06 on the channel's crystal (4 atoms): 11 s on 16 vCPUs (Intel Xeon).", "melt, quench and vibrations of the glass with PET-MAD, 6 runs (120 atoms): 2,611 to 5,065 s each on 4 vCPUs (AMD EPYC).", "r²SCAN relaxation of the glass in the DFT code, 6 runs (120 atoms): 136 to 478 s each on 16 vCPUs (AMD EPYC, Intel Xeon).", "levels of the glass in the DFT code, once with HSE06 and twice with dielectric-dependent PBE0, 6 runs (120 atoms): 366 to 683 s each on 16 vCPUs (AMD EPYC).", "melt and quench of the insulator on the channel with PET-MAD, 10 runs (302 atoms): 941 to 3,780 s each on 16 vCPUs (AMD EPYC, Intel Xeon).", "r²SCAN relaxation of the stack in the DFT code, 10 runs (392 atoms): 426 to 1,623 s each on 16 vCPUs (AMD EPYC, Intel Xeon)."]}